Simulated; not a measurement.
{"material": "amorphous Y₀.₉Al₀.₁O₁.₅ on InGaAs₂", "family": "amorphous insulators on silicon, germanium and other cubic channels", "design": {"channel": "InGaAs2", "host": "Y", "guest": "Al", "share": 0.1, "nitrogen": 0}, "what": "one periodic stack of amorphous Y₀.₉Al₀.₁O₁.₅ and InGaAs₂(001), with two interfaces", "formula": "Al6Ga24In24Y50As40O96", "method": "A stack is periodic, with two abrupt interfaces on InGaAs₂(001), and has no native oxide, interlayer, hydrogen or fixed charge. Both of the channel's faces end in Ga and In. The insulator has just enough extra anions to take the electrons of the faces' cut bonds. The channel is an unstrained, ordered cell of eight atoms, and not a random alloy. The insulator was melted and quenched between the faces by the learned potential PET-MAD, with every mass set to 25 u, under restraints that keep the channel whole, its back bonds free of anions, the anions apart and the film unpolarised. Then r²SCAN relaxed it for up to about eight steps at one k-point, with the channel's inner planes held, and lined up the two sides by the potentials at their atoms. The insulator's edges are medians over 6 cells of the glass alone, which PET-MAD quenched and r²SCAN relaxed. They are from PBE0 with 1/ε∞ of exact exchange, in one snapshot of PET-MAD's zero-point and 300 K vibrations. The channel's edges are HSE06's at r²SCAN's lattice, with the valence edge raised as spin–orbit coupling raises r²SCAN's. The code is our DFT code, but for the channel's lattice and spin–orbit shift and the glass's ε∞, which are VASP's.", "check_against_measurements": {"summary": "This method failed its check, against internal photoemission from one group on 12 channels and photoemission from seven groups on silicon. Between channels, a change in the insulator's conduction edge over the channel's valence edge was 0.68 eV off (root mean square), where 0.5 was allowed and predicting no change gives 0.70. A change of insulator was 0.69 eV off for electrons, against 0.64, and 0.87 for holes, against 0.92. Without silica, both were about twice as far off as predicting no change. Against internal photoemission, the conduction edges of insulators other than silica lay 0.5 eV too low on silicon, on average, and 0.5 eV too high on germanium. Barriers for holes were 0.7 eV too high on average, and Al₂O₃'s and HfO₂'s on silicon 0.9 to 2.3 eV too high. Nine of the alloy channels weren't compared, SiGe among them. The channel's gap, which the barrier for electrons subtracts, is unchecked, as are the density, the permittivity and the bonds.", "properties": {}}, "caveats": ["The potential feels no long-range field, and it sets where the ions near the interface end up, and so the interface's dipole. Melting eight pairs again in r²SCAN moved their mean barriers by up to 0.7 eV, and the standard errors leave that out.", "A stack has a gap if r²SCAN gives it over 0.3 eV at its one k-point. The others are averaged in, and the mean is unsound if they are the majority.", "By our own rule, a cell is partly crystallised if its cations' strongest Bragg peak is over half a perfect crystal's. Glassy ones have 0.15 to 0.4 of it, and some lie between.", "The hybrid's gaps of these glasses can miss those of real films by about 2 eV either way. Silica's is 9.9 eV against a measured 8.9 (Afanas'ev and Stesmans, 2000)."], "this_stack": {"electron_barrier_ev": 2.774, "hole_barrier_ev": 2.55, "r2scan_gap_at_one_k_point_ev": 1.502}, "mean_of_all_stacks": {"electron_barrier_ev": 2.742, "hole_barrier_ev": 2.581, "percent_with_a_gap": 100.0}, "partly_crystallised": false, "strongest_bragg_peak_of_the_cations": 0.245, "mean_atom_of_the_channel_faces": {"bonds_to_insulator_anions": 2.062, "bonds_to_insulator_cations": 0.0, "bonds_along_the_face": 0.0, "share_with_under_four_bonds": 0.0}, "largest_force_left_ev_angstrom": 0.087, "quench_ps": 13.8, "structure_from_learned_potential": {"lattice_angstrom": [[11.782, 0.0, 0.0], [0.0, 11.782, 0.0], [0.0, 0.0, 32.654]], "sites_fractional": [["Ga", 0.0081, 0.0172, 0.4429], ["In", 0.2097, 0.269, 0.4625], ["Ga", 0.9773, 0.4991, 0.4525], ["In", 0.2865, 0.7714, 0.4569], ["Ga", 0.4736, 0.0024, 0.4496], ["In", 0.7875, 0.269, 0.4554], ["Ga", 0.5143, 0.4838, 0.4477], ["In", 0.7143, 0.7067, 0.4566], ["As", 0.1029, 0.3816, 0.4067], ["As", 0.3677, 0.1428, 0.409], ["As", 0.1215, 0.8664, 0.4098], ["As", 0.3867, 0.6198, 0.4091], ["As", 0.6274, 0.3586, 0.4056], ["As", 0.8844, 0.1328, 0.4018], ["As", 0.6078, 0.8702, 0.4119], ["As", 0.8732, 0.6294, 0.407], ["Ga", 0.0016, 0.2541, 0.3588], ["In", 0.2526, 0.0029, 0.3623], ["Ga", 0.9991, 0.7499, 0.3617], ["In", 0.2476, 0.4994, 0.3621], ["Ga", 0.4961, 0.2427, 0.3614], ["In", 0.7437, 0.995, 0.3623], ["Ga", 0.4991, 0.7478, 0.3618], ["In", 0.7483, 0.497, 0.3603], ["As", 0.1151, 0.125, 0.3157], ["As", 0.385, 0.375, 0.3157], ["As", 0.1151, 0.625, 0.3157], ["As", 0.385, 0.875, 0.3157], ["As", 0.6151, 0.125, 0.3157], ["As", 0.885, 0.375, 0.3157], ["As", 0.6151, 0.625, 0.3157], ["As", 0.885, 0.875, 0.3157], ["Ga", 0.0, 0.0, 0.2706], ["In", 0.25, 0.25, 0.2706], ["Ga", 0.0, 0.5, 0.2706], ["In", 0.25, 0.75, 0.2706], ["Ga", 0.5, 0.0, 0.2706], ["In", 0.75, 0.25, 0.2706], ["Ga", 0.5, 0.5, 0.2706], ["In", 0.75, 0.75, 0.2706], ["As", 0.1151, 0.375, 0.2255], ["As", 0.385, 0.125, 0.2255], ["As", 0.1151, 0.875, 0.2255], ["As", 0.385, 0.625, 0.2255], ["As", 0.6151, 0.375, 0.2255], ["As", 0.885, 0.125, 0.2255], ["As", 0.6151, 0.875, 0.2255], ["As", 0.885, 0.625, 0.2255], ["Ga", 0.0, 0.25, 0.1804], ["In", 0.25, 0.0, 0.1804], ["Ga", 0.0, 0.75, 0.1804], ["In", 0.25, 0.5, 0.1804], ["Ga", 0.5, 0.25, 0.1804], ["In", 0.75, 0.0, 0.1804], ["Ga", 0.5, 0.75, 0.1804], ["In", 0.75, 0.5, 0.1804], ["As", 0.1151, 0.125, 0.1353], ["As", 0.385, 0.375, 0.1353], ["As", 0.1151, 0.625, 0.1353], ["As", 0.385, 0.875, 0.1353], ["As", 0.6151, 0.125, 0.1353], ["As", 0.885, 0.375, 0.1353], ["As", 0.6151, 0.625, 0.1353], ["As", 0.885, 0.875, 0.1353], ["Ga", 0.9996, 0.0043, 0.0918], ["In", 0.2491, 0.2519, 0.0884], ["Ga", 0.9916, 0.5089, 0.0884], ["In", 0.2446, 0.7539, 0.0907], ["Ga", 0.4973, 0.0048, 0.088], ["In", 0.743, 0.2601, 0.0892], ["Ga", 0.4984, 0.5003, 0.0904], ["In", 0.7394, 0.7596, 0.0875], ["As", 0.1239, 0.3967, 0.0446], ["As", 0.383, 0.1273, 0.0402], ["As", 0.1085, 0.878, 0.0461], ["As", 0.3844, 0.6321, 0.0474], ["As", 0.6058, 0.3811, 0.0405], ["As", 0.8951, 0.1419, 0.0492], ["As", 0.6047, 0.8878, 0.0381], ["As", 0.8648, 0.6306, 0.0393], ["Ga", 0.0343, 0.2484, 0.0055], ["In", 0.2396, 0.9991, 0.9985], ["Ga", 0.9614, 0.7874, 0.0028], ["In", 0.2723, 0.5047, 0.997], ["Ga", 0.4714, 0.2751, 0.9934], ["In", 0.7615, 0.0232, 0.0048], ["Ga", 0.4821, 0.7489, 0.9957], ["In", 0.6905, 0.5441, 0.9936], ["O", 0.7476, 0.5533, 0.551], ["Y", 0.2407, 0.256, 0.8326], ["Y", 0.2995, 0.0983, 0.6277], ["O", 0.3174, 0.777, 0.8699], ["Y", 0.5524, 0.2766, 0.6242], ["Y", 0.8283, 0.314, 0.7205], ["Al", 0.0573, 0.8344, 0.7445], ["O", 0.6098, 0.9493, 0.7332], ["O", 0.7404, 0.9284, 0.639], ["O", 0.2773, 0.7271, 0.5187], ["Y", 0.4321, 0.6591, 0.9068], ["O", 0.092, 0.4409, 0.5794], ["O", 0.8124, 0.1132, 0.7205], ["O", 0.2007, 0.2667, 0.6316], ["Y", 0.7447, 0.5488, 0.88], ["Y", 0.8247, 0.3025, 0.9305], ["O", 0.6651, 0.1319, 0.5906], ["O", 0.1938, 0.4034, 0.504], ["O", 0.8951, 0.9493, 0.8147], ["O", 0.6777, 0.1029, 0.8052], ["Y", 0.4941, 0.2184, 0.521], ["O", 0.3788, 0.7809, 0.9542], ["Al", 0.8348, 0.5483, 0.6561], ["O", 0.9967, 0.2715, 0.6887], ["Y", 0.8351, 0.1089, 0.8439], ["Y", 0.9755, 0.0996, 0.5332], ["Y", 0.6684, 0.8327, 0.8647], ["Y", 0.788, 0.9371, 0.7596], ["O", 0.604, 0.8858, 0.5538], ["O", 0.3351, 0.4964, 0.5717], ["O", 0.2268, 0.9351, 0.6445], ["O", 0.7571, 0.979, 0.8923], ["O", 0.1609, 0.4872, 0.6854], ["O", 0.745, 0.4644, 0.9411], ["Y", 0.5573, 0.4685, 0.7029], ["O", 0.2105, 0.0936, 0.8617], ["Y", 0.2377, 0.0339, 0.5213], ["O", 0.036, 0.6886, 0.5708], ["O", 0.8471, 0.9832, 0.5607], ["O", 0.6231, 0.5819, 0.7581], ["O", 0.1308, 0.1572, 0.5639], ["O", 0.9122, 0.9585, 0.4825], ["Y", 0.9153, 0.8956, 0.915], ["O", 0.7627, 0.4892, 0.6981], ["Al", 0.4131, 0.2831, 0.75], ["O", 0.9302, 0.1132, 0.6292], ["O", 0.7392, 0.1495, 0.9611], ["O", 0.1357, 0.1411, 0.9884], ["Y", 0.5613, 0.7575, 0.7375], ["O", 0.9585, 0.462, 0.7541], ["O", 0.9775, 0.0671, 0.8942], ["Y", 0.1876, 0.5667, 0.535], ["O", 0.4621, 0.6472, 0.689], ["O", 0.8844, 0.3986, 0.4821], ["Y", 0.3165, 0.7986, 0.6755], ["O", 0.3954, 0.3384, 0.7004], ["O", 0.785, 0.7767, 0.5116], ["Y", 0.9923, 0.0825, 0.6917], ["Y", 0.1276, 0.1439, 0.9215], ["Y", 0.1236, 0.8428, 0.6002], ["O", 0.3757, 0.881, 0.7325], ["O", 0.2318, 0.6889, 0.6251], ["O", 0.1367, 0.4166, 0.8358], ["O", 0.2264, 0.3063, 0.9016], ["O", 0.6012, 0.4384, 0.8573], ["Y", 0.8527, 0.7937, 0.6719], ["Y", 0.2506, 0.3213, 0.5646], ["O", 0.828, 0.7391, 0.8828], ["O", 0.2277, 0.9749, 0.9352], ["Y", 0.5323, 0.9936, 0.7972], ["O", 0.4714, 0.1425, 0.7526], ["O", 0.8857, 0.2753, 0.5651], ["Y", 0.4158, 0.3506, 0.9015], ["O", 0.3539, 0.5221, 0.8607], ["Y", 0.2897, 0.0435, 0.7471], ["Y", 0.1759, 0.751, 0.9184], ["Y", 0.9083, 0.4683, 0.5488], ["O", 0.2182, 0.5672, 0.941], ["Y", 0.7244, 0.9715, 0.5102], ["Y", 0.2019, 0.3081, 0.6967], ["Y", 0.0682, 0.0057, 0.8314], ["O", 0.4109, 0.2313, 0.5838], ["O", 0.0647, 0.8483, 0.8707], ["O", 0.7579, 0.7639, 0.7282], ["Al", 0.7453, 0.2236, 0.5586], ["O", 0.8635, 0.8966, 0.9805], ["O", 0.7803, 0.325, 0.7863], ["Y", 0.4259, 0.821, 0.552], ["O", 0.5282, 0.6585, 0.5672], ["Y", 0.343, 0.9605, 0.8789], ["Y", 0.6132, 0.1154, 0.7074], ["Y", 0.4216, 0.601, 0.6209], ["Y", 0.8108, 0.5963, 0.7555], ["O", 0.3679, 0.9187, 0.4816], ["Y", 0.2952, 0.7896, 0.79], ["O", 0.6014, 0.5866, 0.4782], ["O", 0.6564, 0.8513, 0.8017], ["O", 0.1651, 0.756, 0.7195], ["O", 0.4536, 0.8182, 0.6217], ["O", 0.5012, 0.3843, 0.7737], ["Y", 0.975, 0.7855, 0.5143], ["O", 0.2711, 0.2479, 0.7652], ["O", 0.648, 0.2907, 0.6885], ["Y", 0.0933, 0.4414, 0.9078], ["O", 0.8458, 0.5673, 0.8223], ["O", 0.722, 0.2285, 0.8786], ["O", 0.11, 0.6138, 0.8711], ["O", 0.4879, 0.1003, 0.6538], ["O", 0.4545, 0.7158, 0.7898], ["Y", 0.6176, 0.2855, 0.8187], ["O", 0.7743, 0.1639, 0.5087], ["O", 0.9515, 0.9102, 0.7185], ["O", 0.5644, 0.0682, 0.4889], ["Al", 0.8604, 0.9888, 0.6135], ["O", 0.9095, 0.4592, 0.6229], ["O", 0.9832, 0.7218, 0.7707], ["Y", 0.5714, 0.495, 0.5394], ["O", 0.9529, 0.6294, 0.6794], ["O", 0.5353, 0.4596, 0.6331], ["O", 0.5838, 0.6642, 0.8699], ["O", 0.9652, 0.8882, 0.6294], ["O", 0.6329, 0.3239, 0.5569], ["O", 0.1859, 0.113, 0.6983], ["O", 0.9145, 0.4132, 0.8833], ["O", 0.3483, 0.9687, 0.8105], ["O", 0.5267, 0.9697, 0.8735], ["Y", 0.0858, 0.5665, 0.6318], ["O", 0.9994, 0.1931, 0.8202], ["Y", 0.0956, 0.5828, 0.737], ["Y", 0.704, 0.7199, 0.5736], ["O", 0.016, 0.5935, 0.4964], ["Y", 0.0082, 0.2837, 0.6187], ["O", 0.0247, 0.7642, 0.9525], ["O", 0.1406, 0.9315, 0.7736], ["O", 0.3153, 0.1985, 0.5076], ["O", 0.7646, 0.6654, 0.6335], ["O", 0.428, 0.2478, 0.8475], ["Y", 0.9684, 0.7093, 0.8388], ["Al", 0.2144, 0.5473, 0.8384], ["O", 0.5696, 0.6483, 0.964], ["O", 0.4963, 0.2159, 0.9411], ["O", 0.2135, 0.6143, 0.7911], ["O", 0.4827, 0.3884, 0.4917], ["Y", 0.5734, 0.9717, 0.6143], ["O", 0.0965, 0.1148, 0.4765], ["O", 0.3491, 0.9867, 0.571], ["Y", 0.9435, 0.3813, 0.8158], ["Y", 0.5101, 0.5517, 0.8121], ["Y", 0.6235, 0.1024, 0.912], ["O", 0.0061, 0.2997, 0.9512], ["O", 0.3914, 0.3968, 0.9699], ["O", 0.0885, 0.9229, 0.5395]]}, "structure_after_r2scan": {"lattice_angstrom": [[11.782, 0.0, 0.0], [0.0, 11.782, 0.0], [0.0, 0.0, 32.654]], "sites_fractional": [["Ga", 0.0122, 0.0096, 0.4416], ["In", 0.2168, 0.2608, 0.4619], ["Ga", 0.9826, 0.4948, 0.4526], ["In", 0.2946, 0.7681, 0.4584], ["Ga", 0.4799, 0.9984, 0.4493], ["In", 0.7935, 0.2641, 0.4561], ["Ga", 0.5208, 0.4821, 0.448], ["In", 0.7213, 0.7031, 0.4575], ["As", 0.1064, 0.3766, 0.4068], ["As", 0.373, 0.1408, 0.4088], ["As", 0.1285, 0.8608, 0.4095], ["As", 0.3906, 0.617, 0.4096], ["As", 0.6321, 0.3553, 0.4059], ["As", 0.8877, 0.1298, 0.4017], ["As", 0.6111, 0.8648, 0.4117], ["As", 0.8785, 0.6279, 0.4073], ["Ga", 0.002, 0.254, 0.3588], ["In", 0.2533, 0.0026, 0.3627], ["Ga", 0.0011, 0.7498, 0.3619], ["In", 0.2479, 0.4993, 0.3627], ["Ga", 0.4979, 0.2442, 0.3613], ["In", 0.7439, 0.9944, 0.363], ["Ga", 0.4993, 0.7463, 0.362], ["In", 0.75, 0.4979, 0.3609], ["As", 0.1151, 0.125, 0.3157], ["As", 0.385, 0.375, 0.3157], ["As", 0.1151, 0.625, 0.3157], ["As", 0.385, 0.875, 0.3157], ["As", 0.6151, 0.125, 0.3157], ["As", 0.885, 0.375, 0.3157], ["As", 0.6151, 0.625, 0.3157], ["As", 0.885, 0.875, 0.3157], ["Ga", 0.0, 0.0, 0.2706], ["In", 0.25, 0.25, 0.2706], ["Ga", 0.0, 0.5, 0.2706], ["In", 0.25, 0.75, 0.2706], ["Ga", 0.5, 0.0, 0.2706], ["In", 0.75, 0.25, 0.2706], ["Ga", 0.5, 0.5, 0.2706], ["In", 0.75, 0.75, 0.2706], ["As", 0.1151, 0.375, 0.2255], ["As", 0.385, 0.125, 0.2255], ["As", 0.1151, 0.875, 0.2255], ["As", 0.385, 0.625, 0.2255], ["As", 0.6151, 0.375, 0.2255], ["As", 0.885, 0.125, 0.2255], ["As", 0.6151, 0.875, 0.2255], ["As", 0.885, 0.625, 0.2255], ["Ga", 0.0, 0.25, 0.1804], ["In", 0.25, 0.0, 0.1804], ["Ga", 0.0, 0.75, 0.1804], ["In", 0.25, 0.5, 0.1804], ["Ga", 0.5, 0.25, 0.1804], ["In", 0.75, 0.0, 0.1804], ["Ga", 0.5, 0.75, 0.1804], ["In", 0.75, 0.5, 0.1804], ["As", 0.1151, 0.125, 0.1353], ["As", 0.385, 0.375, 0.1353], ["As", 0.1151, 0.625, 0.1353], ["As", 0.385, 0.875, 0.1353], ["As", 0.6151, 0.125, 0.1353], ["As", 0.885, 0.375, 0.1353], ["As", 0.6151, 0.625, 0.1353], ["As", 0.885, 0.875, 0.1353], ["Ga", 0.0014, 0.0019, 0.0915], ["In", 0.2519, 0.2482, 0.0885], ["Ga", 0.9932, 0.5061, 0.0883], ["In", 0.2469, 0.7511, 0.0908], ["Ga", 0.5, 0.0011, 0.0878], ["In", 0.7455, 0.257, 0.089], ["Ga", 0.5009, 0.497, 0.09], ["In", 0.7427, 0.7554, 0.0869], ["As", 0.1231, 0.3892, 0.0452], ["As", 0.3846, 0.1209, 0.0406], ["As", 0.1081, 0.8724, 0.0464], ["As", 0.3847, 0.6254, 0.0478], ["As", 0.6068, 0.375, 0.0405], ["As", 0.8955, 0.1369, 0.0488], ["As", 0.6056, 0.8812, 0.0379], ["As", 0.8674, 0.6239, 0.0387], ["Ga", 0.0362, 0.2397, 0.0051], ["In", 0.2408, 0.9913, 0.9989], ["Ga", 0.9629, 0.7819, 0.0021], ["In", 0.2735, 0.4942, 0.9983], ["Ga", 0.4746, 0.2643, 0.9932], ["In", 0.7634, 0.0157, 0.0041], ["Ga", 0.4818, 0.7375, 0.9954], ["In", 0.6937, 0.5352, 0.9928], ["O", 0.7594, 0.5468, 0.551], ["Y", 0.2363, 0.2437, 0.8316], ["Y", 0.3128, 0.0822, 0.6293], ["O", 0.3242, 0.7655, 0.87], ["Y", 0.5631, 0.2633, 0.6243], ["Y", 0.8448, 0.2999, 0.7212], ["Al", 0.072, 0.8231, 0.7438], ["O", 0.6231, 0.9386, 0.7305], ["O", 0.7658, 0.9089, 0.6367], ["O", 0.2922, 0.7187, 0.5198], ["Y", 0.4426, 0.6515, 0.9053], ["O", 0.1061, 0.4311, 0.5792], ["O", 0.8265, 0.1018, 0.72], ["O", 0.2146, 0.2507, 0.6307], ["Y", 0.7591, 0.5405, 0.8785], ["Y", 0.8263, 0.2928, 0.9297], ["O", 0.6836, 0.1271, 0.5937], ["O", 0.2047, 0.3942, 0.5035], ["O", 0.9054, 0.9505, 0.8113], ["O", 0.6797, 0.0908, 0.8049], ["Y", 0.5036, 0.2142, 0.5193], ["O", 0.3779, 0.7662, 0.9541], ["Al", 0.8506, 0.5343, 0.6562], ["O", 0.0096, 0.2595, 0.6872], ["Y", 0.8434, 0.1073, 0.84], ["Y", 0.9812, 0.0937, 0.5311], ["Y", 0.6786, 0.8229, 0.8623], ["Y", 0.801, 0.9258, 0.7565], ["O", 0.6119, 0.8818, 0.5553], ["O", 0.3477, 0.483, 0.5718], ["O", 0.2348, 0.9231, 0.6488], ["O", 0.7639, 0.9708, 0.8899], ["O", 0.1759, 0.4774, 0.6841], ["O", 0.7487, 0.4561, 0.9404], ["Y", 0.5729, 0.4545, 0.7033], ["O", 0.2189, 0.0809, 0.8625], ["Y", 0.2408, 0.0265, 0.519], ["O", 0.0588, 0.6782, 0.5702], ["O", 0.8587, 0.9728, 0.5593], ["O", 0.6372, 0.571, 0.7574], ["O", 0.1337, 0.1555, 0.5609], ["O", 0.9159, 0.9495, 0.4806], ["Y", 0.9205, 0.8875, 0.9136], ["O", 0.7784, 0.4761, 0.6982], ["Al", 0.4208, 0.2729, 0.7504], ["O", 0.9515, 0.0959, 0.6277], ["O", 0.7412, 0.1394, 0.9597], ["O", 0.1356, 0.1311, 0.9883], ["Y", 0.5772, 0.7459, 0.7363], ["O", 0.9714, 0.4489, 0.7536], ["O", 0.9816, 0.0587, 0.8922], ["Y", 0.2003, 0.557, 0.5344], ["O", 0.4746, 0.6376, 0.6886], ["O", 0.8904, 0.3937, 0.4821], ["Y", 0.3328, 0.7887, 0.6763], ["O", 0.4075, 0.3241, 0.7001], ["O", 0.791, 0.7701, 0.5125], ["Y", 0.009, 0.0709, 0.6905], ["Y", 0.1304, 0.1317, 0.921], ["Y", 0.1542, 0.837, 0.5966], ["O", 0.3902, 0.8739, 0.7333], ["O", 0.2528, 0.6799, 0.6245], ["O", 0.1455, 0.409, 0.8369], ["O", 0.2259, 0.2934, 0.9022], ["O", 0.6278, 0.4345, 0.8509], ["Y", 0.8756, 0.7797, 0.6702], ["Y", 0.262, 0.3087, 0.5639], ["O", 0.839, 0.7312, 0.8807], ["O", 0.2321, 0.965, 0.9358], ["Y", 0.5399, 0.9762, 0.7952], ["O", 0.478, 0.1317, 0.7536], ["O", 0.8955, 0.2685, 0.5646], ["Y", 0.4079, 0.3365, 0.9031], ["O", 0.364, 0.512, 0.8629], ["Y", 0.299, 0.0333, 0.7477], ["Y", 0.1831, 0.7397, 0.9197], ["Y", 0.9205, 0.4595, 0.5491], ["O", 0.2129, 0.5539, 0.9432], ["Y", 0.7324, 0.9638, 0.51], ["Y", 0.2144, 0.2975, 0.6955], ["Y", 0.0773, 0.9946, 0.8314], ["O", 0.423, 0.2106, 0.5828], ["O", 0.0718, 0.8388, 0.8706], ["O", 0.7729, 0.752, 0.7256], ["Al", 0.7554, 0.2172, 0.5591], ["O", 0.8643, 0.889, 0.9794], ["O", 0.8008, 0.2954, 0.7886], ["Y", 0.4357, 0.814, 0.5558], ["O", 0.5391, 0.6505, 0.5705], ["Y", 0.3498, 0.9488, 0.8786], ["Y", 0.6223, 0.11, 0.7098], ["Y", 0.4312, 0.5828, 0.6218], ["Y", 0.8254, 0.5874, 0.7542], ["O", 0.3737, 0.9166, 0.4813], ["Y", 0.3063, 0.7777, 0.7887], ["O", 0.6066, 0.585, 0.4788], ["O", 0.6702, 0.8385, 0.7989], ["O", 0.1828, 0.7427, 0.7213], ["O", 0.4687, 0.8262, 0.6237], ["O", 0.5122, 0.3737, 0.7726], ["Y", 0.9822, 0.778, 0.5156], ["O", 0.2788, 0.2403, 0.765], ["O", 0.6622, 0.2812, 0.6894], ["Y", 0.0958, 0.4313, 0.9089], ["O", 0.8626, 0.5569, 0.8209], ["O", 0.7265, 0.2178, 0.8776], ["O", 0.1193, 0.6041, 0.8721], ["O", 0.5033, 0.091, 0.6545], ["O", 0.4676, 0.7074, 0.789], ["Y", 0.6243, 0.2739, 0.8185], ["O", 0.7818, 0.1564, 0.5091], ["O", 0.9684, 0.8978, 0.7164], ["O", 0.572, 0.0615, 0.4887], ["Al", 0.8853, 0.9706, 0.6113], ["O", 0.9248, 0.4483, 0.6222], ["O", 0.9966, 0.7119, 0.7698], ["Y", 0.5839, 0.4893, 0.5396], ["O", 0.9694, 0.6144, 0.68], ["O", 0.5473, 0.4457, 0.6344], ["O", 0.5946, 0.6551, 0.8696], ["O", 0.9878, 0.8678, 0.6252], ["O", 0.6408, 0.3149, 0.5565], ["O", 0.1994, 0.1044, 0.6982], ["O", 0.9191, 0.4042, 0.8832], ["O", 0.3564, 0.9566, 0.8107], ["O", 0.5338, 0.9534, 0.8725], ["Y", 0.1006, 0.5598, 0.6305], ["O", 0.0267, 0.1884, 0.8209], ["Y", 0.1102, 0.5696, 0.7365], ["Y", 0.7148, 0.7123, 0.5753], ["O", 0.0252, 0.5863, 0.4966], ["Y", 0.0225, 0.2709, 0.6171], ["O", 0.0294, 0.7588, 0.9525], ["O", 0.1518, 0.921, 0.7733], ["O", 0.3249, 0.1895, 0.5072], ["O", 0.7831, 0.6516, 0.6331], ["O", 0.432, 0.2435, 0.8477], ["Y", 0.9827, 0.6979, 0.838], ["Al", 0.2249, 0.5379, 0.84], ["O", 0.5727, 0.6401, 0.9645], ["O", 0.4991, 0.204, 0.9411], ["O", 0.2255, 0.602, 0.7922], ["O", 0.4925, 0.3856, 0.4918], ["Y", 0.5997, 0.9637, 0.6172], ["O", 0.1015, 0.108, 0.4747], ["O", 0.3214, 0.9587, 0.5727], ["Y", 0.9557, 0.3741, 0.8157], ["Y", 0.5223, 0.5418, 0.811], ["Y", 0.6282, 0.0906, 0.9097], ["O", 0.0069, 0.2913, 0.9513], ["O", 0.3913, 0.3851, 0.9715], ["O", 0.0942, 0.9155, 0.5364]]}, "definitions": "The barrier for holes is the channel's valence edge less the insulator's, and that for electrons is the insulator's conduction edge less the channel's. By our own rule, the glass's valence edge passes over one filled level for every 20 anions, which in oxides usually puts it 0.2 to 0.7 eV under the highest, and with nitrogen can put it further. Its conduction edge passes over up to as many empty levels that are spread over fewer than ten atoms.", "run_times": ["r²SCAN and HSE06 on the channel's crystal in our DFT code (8 atoms): 279 s on 16 vCPUs (AMD EPYC).", "melt, quench and vibrations of the glass with PET-MAD, 6 runs (100 atoms): 1,407 to 1,757 s each on 4 vCPUs (AMD EPYC).", "r²SCAN relaxation of the glass in our DFT code, 6 runs (100 atoms): 154 to 314 s each on 16 vCPUs (AMD EPYC).", "levels of the glass in our DFT code, once with HSE06 and twice with dielectric-dependent PBE0, 6 runs (100 atoms): 286 to 358 s each on 16 vCPUs (AMD EPYC, Intel Xeon).", "melt and quench of the insulator on the channel with PET-MAD, 10 runs (240 atoms): 413 to 1,044 s each on 16 vCPUs (Intel Xeon).", "r²SCAN relaxation of the stack in our DFT code, 10 runs (240 atoms): 258 to 469 s each on 16 vCPUs (AMD EPYC, Intel Xeon)."]}